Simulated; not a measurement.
{"formula": "Y5Mg4In", "space_group": "P4/mmm", "property": "electric field gradients and quadrupole couplings", "method": {"name": "r²SCAN", "program": "dft", "known_error": "In our tests on 74 crystals, none a known magnet or with a U, 83 quadrupole couplings lay typically 10% from the measured ones, but small ones can be far off, and in four salts with nearly degenerate d orbitals Fe's Mössbauer splittings were mostly 1.6 to 3 times too large."}, "notes": ["The gradients are for atoms at rest. Vzz is the tensor's principal value of largest size. A coupling is the size of eQVzz/h, for the isotope's tabulated quadrupole moment Q (Stone, IAEA, INDC(NDS)-0833, 2021). A site's number counts its element's sites in the structure's order.", "Spin–orbit coupling is left out, which can move the gradients at and beside In. In our tests it moved some heavy elements' by next to nothing, and Bi's in Bi₂Se₃ by over half.", "The gradients are those of the magnetic state, whose order, uneven filling of the orbitals or slight distortion can give a site a gradient or an asymmetry that the structure's symmetry forbids. Where it makes a site's atoms differ, the largest is given. An NQR line leaves out the hyperfine field of that order, which would split it."], "caution": "Some of these results are doubtful; see the notes after them.", "structure": {"cell": {"a": 3.804, "c": 18.95}, "sites": [["Y", "1a", 0, 0, 0], ["Y", "2g", 0, 0, 0.202], ["Y", "2g", 0, 0, 0.4018], ["Mg", "2h", 0.5, 0.5, 0.1011], ["Mg", "2h", 0.5, 0.5, 0.3008], ["In", "1d", 0.5, 0.5, 0.5]], "relaxed_in": "r²SCAN", "starting_structure": "a calculated one from the Alexandria database"}, "values": {"sites": {"Y1": {"Vzz_1e21_V_per_m2": 0.57, "asymmetry": 0.0}, "Y2": {"Vzz_1e21_V_per_m2": 0.31, "asymmetry": 0.0}, "Y3": {"Vzz_1e21_V_per_m2": -0.91, "asymmetry": 0.0}, "Mg1": {"Vzz_1e21_V_per_m2": -0.04}, "Mg2": {"Vzz_1e21_V_per_m2": 0.57, "asymmetry": 0.0, "isotope": "25Mg", "quadrupole_coupling_size_MHz": 2.75, "highest_NQR_line_MHz": 0.825}, "In": {"Vzz_1e21_V_per_m2": -6.62, "asymmetry": 0.0, "Vzz_axis": "along c", "isotope": "115In", "quadrupole_coupling_size_MHz": 124, "highest_NQR_line_MHz": 20.6}}}, "ground_state": {"method": "r²SCAN", "program": "dft", "energy_above_hull_meV_per_atom": 12, "magnetic_order": "ferrimagnetic", "kind_of_order_is_decided_in_this_method": false}, "notes_on_the_results": {"notes": ["By Löwdin's projections, In's p orbital along the axis of Vzz holds 1.03 electrons, and the two across it 0.81 each on average. These counts move charge from anions to cations, so they compare only between sites with like neighbours, and to about 0.03 electron. In our tests such counts followed large changes of a gradient, but not always those of about 10%.", "At Y1, Y2, Y3, Mg1 and Mg2, a coarser mesh of k-points may change the gradient by up to a quarter, or by 0.04 × 10²¹ V/m² where it is small.", "At Mg1 the asymmetry comes out as 0.00, and 25Mg's coupling and highest NQR line as 0.19 and 0.057 MHz. Only Vzz is given as a value, and it shows only that the gradient is near zero, since in a metal so small a one may be mostly the k-mesh's noise.", "The remaining notes are on the crystal's structure and ground state.", "The magnetic order is undecided, since the lowest states are too close to rank with confidence. DFT often gives a metal weak moments that the real one lacks, so this one's may not be real."]}, "run_times": {"this_property": ["r²SCAN single point with electric field gradients, 2 runs (10 atoms, spin-polarised): 43 s (676 k-points) and 58 s (1,350 k-points) on 16 vCPUs (AMD EPYC).", "r²SCAN single point (10 atoms, 324 k-points, spin-polarised): 27 s on 16 vCPUs (AMD EPYC).", "Together these used 34 vCPU-minutes."]}}